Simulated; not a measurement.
{"formula": "YSc3Se2", "space_group": "C2/m", "property": "relaxed structure and formation energy", "method": {"name": "r²SCAN", "program": "dft", "known_error": "On compounds other than oxides and halides in our tests, it missed measured formation enthalpies by 0.06 eV per atom and volumes by 1.6% on average. Its competing phases and elements may have used any of our builds. Put on one zero, their energies agreed within 0.13 meV per atom in nine of ten, but about one magnetic run in fifty ended in another state."}, "notes": ["A learned potential took the relaxation's first steps, and DFT finished it. No distortion of lower symmetry was looked for, except any that an order of spins or orbitals brings, so the crystal may be unstable against one.", "The hull is built from a list of measured and predicted phases of these elements, in the same method. Most of those were relaxed by a learned potential and then loosely by DFT, which in a few left the potential's cell as it was.", "In our tests the cohesive energies of 22 transition metals missed by 0.4 eV per atom on average, and a compound carries its elements' errors in proportion.", "The states at the Fermi level are averaged over about 0.1 eV.", "A label such as Sc1 counts that element's sites, in the structure's order.", "The formation energy is relative to hcp Y (ferromagnetic in r²SCAN, unlike the real metal; the moments lower that metal by about 40 meV per Y atom), hcp Sc (ferromagnetic in r²SCAN, unlike the real metal; the moments lower that metal by about 40 meV per Sc atom) and trigonal Se.", "Our list of phases has no other structure of this formula, so none was compared."], "caution": "Some of these results are doubtful; see the notes after them.", "values": {"formation_energy_eV_per_atom": -1.198, "energy_above_hull_meV_per_atom": 83, "cohesive_energy_eV_per_atom": 4.74, "band_gap_eV": 0.0, "states_at_fermi_level_per_eV_per_atom": 0.43, "unenhanced_sommerfeld_coefficient_mJ_per_K2_per_mol_of_atoms": 1.0, "density_g_per_cm3": 4.65, "volume_Å3_per_atom": 22.73, "magnetic_order": "antiferromagnetic", "kind_of_order_is_decided_in_this_method": false, "net_moment_μB_per_formula_unit": 0.0, "dimensions_of_bonding": 3, "is_polar": false, "nearest_neighbours_Å": {"Sc–Se": 2.7, "Y–Se": 2.86}, "neighbours": {"Y": "7 Se at 2.86 to 3.14 Å and 1 Y at 3.46 Å", "Sc1": "2 Se at 2.87 Å and 8 Sc at 3.05 to 3.36 Å", "Sc2": "2 Se at 2.70 and 3.03 Å and 8 Sc at 2.99 to 3.61 Å", "Sc3": "3 Se (2 at 2.73 and 1 at 3.02 Å) and 7 Sc (4 at 3.19, 2 at 3.26 and 1 at 3.61 Å)", "Se1": "3 Sc (1 at 2.70 and 2 at 2.73 Å) and 3 Y (2 at 2.86 and 1 at 2.93 Å) [SeSc₃Y₃ octahedron, angles 72 to 106°]", "Se2": "4 Sc (2 at 2.87, 1 at 3.02 and 1 at 3.03 Å) and 4 Y (2 at 3.08 and 2 at 3.14 Å)"}, "shortest_distances_of_other_pairs_Å": {"Y–Sc": 3.75}, "lowest_mixture_of_other_formulas": [{"formula": "ScSe", "space_group": "P6_3/mmc", "share_of_atoms": 0.333, "formation_energy_eV_per_atom": -1.836, "structure_is_by_analogy": true}, {"formula": "YSe", "space_group": "Fm-3m", "share_of_atoms": 0.333, "formation_energy_eV_per_atom": -2.008, "structure_is_from": "the Materials Project"}, {"formula": "Sc", "share_of_atoms": 0.333}], "energy_above_that_mixture_meV_per_atom": 83}, "structure": {"cell": {"a": 15.007, "b": 3.809, "c": 10.115, "beta": 109.3}, "sites": [["Y", "4i", 0.1215, 0, 0.0428], ["Sc", "4i", 0.0589, 0, 0.4028], ["Sc", "4i", 0.2836, 0, 0.6202], ["Sc", "4i", 0.3725, 0, 0.3293], ["Se", "4i", 0.2301, 0, 0.8497], ["Se", "4i", 0.4843, 0, 0.8215]], "relaxed_in": "r²SCAN", "before_relaxation": {"source": "a calculated one from the Alexandria database", "space_group": "C2/m", "cell": {"a": 15.132, "b": 3.781, "c": 10.135, "beta": 109.42}, "sites": [["Y", "4i", 0.1224, 0, 0.04], ["Sc", "4i", 0.0597, 0, 0.4038], ["Sc", "4i", 0.2826, 0, 0.622], ["Sc", "4i", 0.3753, 0, 0.3261], ["Se", "4i", 0.2294, 0, 0.8494], ["Se", "4i", 0.4824, 0, 0.8232]]}}, "notes_on_the_results": {"notes": ["Through its 7 Se, Y shares faces with 3 Y, edges with 4 Y and 7 Sc, and corners with 11 Sc. Through its 2 Se, Sc1 shares edges with 2 Y, and corners with 4 Y and 6 Sc (Sc–Se–Sc 63 to 83°). Through its 2 Se, Sc2 shares edges with 2 Y, and corners with 3 Y and 5 Sc (Sc–Se–Sc 63 to 112°). Through its 3 Se, Sc3 shares edges with 3 Y, and corners with 4 Y and 7 Sc (Sc–Se–Sc 67 to 112°).", "The ScSe in the mixture lies 33 meV per atom below a measured form, which is in space group Fm-3m (COD 1537916).", "The magnetic order is undecided, since the lowest states are too close to rank with confidence. Only some starts reach its moments, and DFT often gives such a metal moments that the real one lacks, so this one's may not be real."]}, "run_times": {"relaxation_and_ground_state": ["The learned potential PET-MAD, first guess at the structure, which DFT may not use (12 atoms): 15 s on 4 vCPUs (AMD EPYC).", "r²SCAN single point, 2 runs (12 atoms): 16 s (120 k-points, light settings) and 20 s (36 k-points, spin-polarised) on 4 vCPUs (AMD EPYC).", "r²SCAN single point, 20 runs: from 11 s (12 atoms, 120 k-points, spin-polarised, light settings) to 2.3 min (24 atoms, 200 k-points, spin-polarised) on 16 vCPUs (AMD EPYC), summing to 14 min.", "r²SCAN relaxation, 2 runs (spin-polarised, 7 steps): 42 s (12 atoms, 144 k-points) and 2.5 min (24 atoms, 80 k-points) on 16 vCPUs (AMD EPYC).", "r²SCAN single point with band energies (24 atoms, 200 k-points, bands at 265 k-points, spin-polarised): 4.0 min on 16 vCPUs (AMD EPYC).", "Together these used 5.8 vCPU-hours."]}}